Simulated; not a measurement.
{"formula": "SiSeS", "space_group": "P2_1/c", "property": "point defect", "of": {"defect": "Fe on Si's site"}, "method": {"name": "r²SCAN+rVV10 supercell at one k-point, searched from several starting structures in PBEsol, corrected for its size, and set against HSE06's band edges", "program": "VASP 6.6.1, with our DFT code for the band edges and the permittivity, and pydefect 0.10.1 for the correction", "known_error": "Twenty-nine levels of Ti to Cu, nearly all in tetrahedral semiconductors, were 0.2 eV from measured ones on average, but both in gaps of over 3.5 eV were 0.8 too high; formation energies were 0.5 eV off for Schottky and Frenkel pairs, nearly all in halides, and a like calculation of neutral oxygen vacancies was 0.8 eV off."}, "notes": ["Charges from +2 to −4 were calculated, in a supercell of 48 atoms whose images lie 10.8 Å apart. There, at one mean-value k-point, away from Γ, VASP relaxed 35 defect structures with PBEsol, and then, with r²SCAN+rVV10, the best at each charge that the defect held. A relaxation stops, often at its first step in the second functional, once it is predicted to gain under 4 meV more in the first or 8 meV in the second, and that gain is counted. One that runs out of steps may have up to 50 meV left. The size correction (after Kumagai and Oba) uses a static permittivity of 4.3 to 7.4 by axis.", "Where Fe has a partly filled d or f shell, its levels are less sure, since r²SCAN misplaces such a shell.", "The remaining notes are on the crystal's structure and ground state.", "The gap in r²SCAN+rVV10 is typically 20 to 30% too narrow, by our tests."], "structure": {"cell": {"a": 6.657, "b": 7.685, "c": 6.173, "beta": 108.12}, "sites": [["Si", "4e", 0.1267, 0.1316, 0.1242], ["Se", "4e", 0.2684, 0.129, 0.5122], ["S", "4e", 0.2099, 0.6148, 0.5143]], "relaxed_in": "r²SCAN+rVV10", "starting_structure": "a calculated one, made by putting other elements into a structure from the Materials Project or the Crystallography Open Database and relaxing it with the learned potential PET-OMat"}, "values": {"host_band_gap_eV": 3.69, "stable_charges": [1, 0, -1, -2], "transition_levels": [{"charges": "+1/0", "above_valence_band_eV": 0.38, "below_conduction_band_eV": 3.31}, {"charges": "0/-1", "above_valence_band_eV": 1.25, "below_conduction_band_eV": 2.44}, {"charges": "-1/-2", "above_valence_band_eV": 3.15, "below_conduction_band_eV": 0.54}], "formation_energy_with_fermi_level_at_valence_band_top_eV": {"+2": 1.61, "+1": 1.01, "0": 1.39, "-1": 2.65, "-2": 5.8, "-3": 9.96, "-4": 14.0}, "formation_energy_with_fermi_level_in_mid_gap_eV": 0.8, "growth_for_these_energies": {"favours_the_defect": "most", "chemical_potentials_from_elements_at_0_K_eV": {"Fe": -0.67, "Si": -1.16}, "in_equilibrium_with": ["the phases into which the crystal would decompose, in its place", "solid SiS₂ from the Materials Project", "solid FeSe₂ from the Materials Project"]}, "unpaired_electrons": {"+1": 3, "0": 4, "-1": 5, "-2": 4}, "capture_of_a_carrier": {"charge_before": 0, "captures": "electron", "zero_phonon_line_eV": 2.44, "relaxation_energy_eV": 0.37, "mean_phonon_energy_meV": 38, "huang_rhys_factor": 9.7, "classical_barrier_to_nonradiative_capture_eV": 2.92, "emission_peak_if_radiative_eV": 2.07, "emission_width_at_300_K_eV": 0.35}}, "ground_state": {"method": "r²SCAN+rVV10", "program": "our DFT code", "energy_above_hull_meV_per_atom": 5, "magnetic_order": "none"}, "notes_on_the_results": {"notes": ["Aligned by the mean electrostatic potential, HSE06's valence-band top lies 0.37 eV below r²SCAN+rVV10's, and its conduction-band bottom 0.25 eV above r²SCAN+rVV10's, whose gap is 3.07 eV with the supercell's settings. Unless it is said below, a deep level stays put while those edges move, so its depth changes by that edge's shift.", "At a charge of −2, with four unpaired electrons and 92% of the atoms' spin on one Fe, it has 2 S at 2.32 Å, 2 Se at 2.42 Å and 1 Si at 2.70 Å, where Si had 2 S at 2.14 Å, 2 Se at 2.28 Å and 1 Si at 2.77 Å. At a charge of −1, with five unpaired electrons and 84% of the atoms' spin on one Fe, it has 2 S at 2.26 Å, 2 Se at 2.40 Å and 1 Si at 2.75 Å, where Si had 2 S at 2.14 Å, 2 Se at 2.28 Å and 1 Si at 2.77 Å. At a charge of 0, with four unpaired electrons and 89% of the atoms' spin on one Fe, it has 2 S at 2.20 Å and 2 Se at 2.33 Å, where Si had 2 S at 2.14 Å and 2 Se at 2.28 Å. At a charge of +1, with three unpaired electrons and 86% of the atoms' spin on one Fe, it has 2 S at 2.15 Å and 2 Se at 2.28 Å, where Si had 2 S at 2.14 Å and 2 Se at 2.28 Å.", "These energies put the crystal 5 meV per atom above its competing phases of other formulas, which is within the functional's error, so it is taken as level with them, which narrows the chemical potentials' range or fixes them.", "At a charge of 0 the defect can capture an electron from the conduction-band bottom, which frees 2.44 eV. The atoms then move, by 3.2 amu^½ Å in mass-weighted distance, and give 0.37 eV to phonons, so the emission peaks at 2.07 eV. Of that relaxation, 0.08 eV is the correction for the cell's size, mostly for the ions' polarisation beyond it. The motion and its forces are only those within the cell. By the forces that set off that motion, the phonons' mean energy is 38 meV, and so the Huang–Rhys factor is 9.7. That makes the band 0.28 eV wide at half its height in the cold, and 0.35 eV at 300 K. The two states' parabolas cross 2.9 eV up, which is the classical barrier to capture without light. Any error in HSE06's gap passes into these energies. Stiff modes rule the phonons' mean energy, so the Huang–Rhys factor is a lower bound. This isn't the light of a transition within Fe's own d or f shells, which wasn't calculated. The electron is taken from its band's edge, though by this method it first traps itself in this crystal, by perhaps 0.19 eV, which would lower the zero-phonon line by as much. In our tests in GaN, this method's emission peaks were 0.15 to 0.9 eV too low.", "With the Fermi level less than 1.05 eV below the conduction-band bottom its energy is below zero, so it would form until it had pushed the Fermi level back.", "At a charge of +2, where it isn't stable, the last carriers may be the band's own, which only so small a cell holds near the defect. The size correction reaches 3.6 eV, so the energy at a charge of −3 and −4 is less sure. By this method, the last hole at a charge of +1 is bound hardly more deeply, if at all, than one that traps itself in the perfect crystal, which gains 0.28 eV with its self-interaction avoided. So it may belong or pass to the host, and that charge may not be stable. Only the nearest neighbours are listed, so longer bonds may be left out. HSE06 often makes so wide a gap too narrow, by a few tenths of an eV or, in the widest, by over 2 eV, so levels may lie further from one edge or both than is given, and one just inside the true gap may be missed. The edges' error also passes into the formation energies of charged states, and of those with a shallow or localised carrier."]}, "run_times": {"this_property": ["Our DFT code, r²SCAN single point, 2 runs (12 atoms): 4 s (36 k-points) and 11 s (144 k-points) on 4 vCPUs (AMD EPYC).", "Our DFT code, r²SCAN single point with band energies (12 atoms, 36 k-points, bands at 99 k-points): 10 s on 16 vCPUs (Intel Xeon).", "Our DFT code, r²SCAN single point with band energies, 3 runs (12 atoms): from 9 s (36 k-points, bands at 15 k-points) to 19 s (72 k-points, bands at 4 k-points) on 4 vCPUs, summing to 43 s.", "Our DFT code, HSE06 single point with band energies (12 atoms, 20 k-points, bands at 3 k-points): 81 s on 16 vCPUs (AMD EPYC).", "Our DFT code, r²SCAN DFPT Γ-point phonons, permittivity and Born charges with their ground state (12 atoms, 36 k-points, further k-points of its own for the field's response): 29 s on 16 vCPUs (AMD EPYC).", "pydefect, finite-size charge corrections, 39 runs: 2 to 4 s each on 4 vCPUs (AMD EPYC), summing to 1.8 min.", "Its runs, timed or not, include those on the perfect crystal, and any on an element, but not those behind its hull of competing phases."]}}